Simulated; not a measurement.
{"material": "amorphous As₁₃Se₈₇", "family": "selector and phase-change alloys", "design": {"base": "Se", "second": "As", "second_percent": 13, "third": null, "third_percent": 0, "fourth": null, "fourth_percent": 0}, "nominal_atomic_percent": {"As": 13.0, "Se": 87.0}, "method": "One cell of this glass, which learned potentials quenched from the melt and DFT then relaxed. One cell's values scatter about the glass's. The melts were cooled under a load, which was chosen to bring six trial glasses near their measured densities. So fast a quench leaves more disorder than a real glass has, and the composition may really crystallise or unmix. VASP then calculated the cells in r²SCAN+rVV10 at one k-point, without spin. A learned potential proposes how the ions follow a strain or a field, and directions in which it slides are pinned. That can leave one cell's modulus a fifth too high. The moduli are Voigt's averages, an upper bound. Neighbours are counted within 0.4 Å of the sum of their covalent radii but not across four-membered rings, and their means are over the atoms. The mean bond length averages each kind of bond's median. The formation energy is from the elements' crystals and molecules, with no correction. The electrons' responses are plain r²SCAN's. The spectrum is of independent electrons on a finer mesh, with the empty bands raised by HSE06's shift. Tauc's line is fitted where α is 100,000 to 400,000 per cm. The index is at 1550 nm, from that spectrum alone. The index leaves out the defects' absorption, below the Tauc gap or under 0.25 eV in r²SCAN. A nearly gapless cell's index can be a fifth from the others'.", "check_against_measurements": {"summary": "Against measurements on chalcogenide films and glasses, this method's mean error, and its root-mean-square error in a change, were: density 3% low and 4% (32 cases, and 1 with no value); Young's modulus 14% low and 20% (32 cases); index 7% high and 11% (18 cases); dielectric constant κ 4% high and 24% (8 cases, and 2 with no value); Tauc gap 22% low and 29% (27 cases). Over amorphous materials of all sorts, they were 1% high and 2% for 50 bond lengths, and 1% high and 13% for 53 coordination numbers. Between like materials the Tauc gap did no better than predicting no change. There were too few cases to judge dielectric constant κ. No formation energy or thermal conductivity was compared.", "properties": {"density": {"bar": "met", "least_change_taken_as_resolved": "10%"}, "Young's modulus": {"bar": "missed, with an error in a change of 20%, against a bar of 13% and 44% for predicting no change", "least_change_taken_as_resolved": "22%"}, "refractive index": {"bar": "missed, with an error in a change of 11%, against a bar of 3.5% and 22% for predicting no change", "least_change_taken_as_resolved": "13%"}, "mean bond length": {"bar": "missed, with an error in a change of 2.7% among films, against a bar of 2% and 22% for predicting no change", "least_change_taken_as_resolved": "4%"}, "mean coordination number": {"bar": "missed, with an error in a change of 13% (15% among films), against a bar of 10% and 69% for predicting no change", "least_change_taken_as_resolved": "17%"}}, "failed": {"Tauc gap, between like materials": "an error in a change of 29%, against a bar of 9% and 24% for predicting no change"}}, "atoms_in_the_cell": {"As": 14, "Se": 89}, "density_g_per_cm3": 4.226, "youngs_modulus_gpa": 12.535, "mean_coordination": 2.136, "mean_bond_length_angstrom": 2.385, "formation_energy_ev_per_atom": 0.058, "bulk_modulus_gpa": 10.904, "shear_modulus_gpa": 4.79, "failures": [], "structure_from_the_learned_potential": {"cubic_cell_side_angstrom": 14.587, "positions_angstrom": {"As": [[1.927, 7.265, 7.333], [0.149, 0.422, 12.36], [2.809, 4.175, 8.562], [9.418, 9.595, 7.875], [6.438, 6.608, 5.797], [13.325, 9.493, 5.511], [11.292, 11.499, 2.492], [4.487, 13.573, 12.777], [0.4, 13.735, 4.253], [7.781, 4.287, 7.898], [10.674, 0.935, 7.315], [14.215, 10.405, 13.804], [8.689, 9.413, 1.025], [10.887, 5.727, 6.162]], "Se": [[3.797, 1.418, 0.397], [6.038, 3.486, 1.422], [10.727, 1.799, 2.423], [13.107, 11.843, 6.088], [0.158, 1.738, 14.393], [5.735, 8.355, 2.303], [4.558, 10.29, 1.698], [8.646, 9.529, 10.153], [0.229, 3.086, 3.176], [12.974, 1.632, 11.271], [5.494, 14.441, 3.11], [9.229, 0.686, 9.252], [0.378, 10.042, 9.015], [13.854, 0.687, 5.649], [1.3, 9.595, 2.382], [7.075, 1.171, 8.365], [11.641, 3.056, 7.969], [5.694, 12.49, 4.374], [7.807, 6.728, 7.761], [10.783, 12.226, 5.947], [8.31, 3.991, 1.509], [8.057, 12.938, 1.113], [1.246, 4.871, 11.945], [11.98, 12.781, 11.582], [11.028, 9.074, 4.891], [13.663, 9.386, 3.076], [5.464, 12.516, 7.901], [6.403, 4.014, 9.922], [8.831, 4.531, 3.725], [9.739, 3.809, 11.464], [3.382, 4.563, 10.989], [8.706, 7.869, 13.758], [6.552, 13.299, 11.534], [8.54, 2.173, 12.823], [5.204, 1.298, 13.114], [12.432, 0.192, 2.656], [4.281, 7.024, 8.042], [14.015, 6.965, 0.128], [13.052, 4.676, 2.636], [1.988, 1.218, 11.059], [6.057, 11.586, 10.072], [10.821, 8.688, 10.61], [4.655, 8.425, 9.819], [7.559, 11.063, 14.279], [3.703, 10.59, 13.092], [0.611, 11.667, 11.995], [7.84, 5.139, 11.403], [12.012, 13.194, 0.968], [4.619, 7.146, 11.87], [11.798, 6.899, 4.276], [7.596, 9.834, 6.22], [0.428, 3.734, 8.772], [1.14, 11.377, 0.875], [2.137, 2.955, 14.346], [0.133, 5.691, 10.05], [5.164, 5.304, 0.164], [2.461, 7.228, 4.998], [2.08, 10.183, 10.892], [4.097, 6.761, 1.609], [2.145, 4.334, 2.726], [7.433, 0.221, 6.256], [9.121, 1.716, 5.633], [12.221, 3.746, 5.782], [12.361, 6.794, 7.792], [12.214, 6.085, 13.458], [3.013, 4.916, 4.837], [10.188, 6.269, 0.063], [5.521, 9.175, 12.762], [12.552, 14.357, 9.907], [3.918, 1.056, 4.386], [9.812, 13.232, 12.222], [0.591, 8.306, 13.179], [1.425, 13.849, 7.829], [3.701, 2.07, 8.185], [1.997, 0.654, 3.113], [1.901, 12.683, 5.856], [9.955, 11.919, 8.117], [5.478, 10.332, 7.144], [1.35, 1.397, 6.914], [11.008, 9.989, 0.668], [6.086, 4.245, 6.189], [3.82, 11.23, 3.714], [11.768, 3.436, 1.102], [3.091, 13.772, 10.802], [11.021, 6.545, 9.719], [9.911, 0.563, 13.686], [8.936, 12.056, 3.054], [8.129, 6.735, 3.984], [1.804, 9.663, 7.236]]}}, "structure_relaxed_by_dft": {"cubic_cell_side_angstrom": 14.696, "positions_angstrom": {"As": [[1.835, 7.436, 7.858], [0.384, 0.744, 12.58], [2.577, 4.379, 8.448], [9.052, 9.737, 7.532], [6.45, 6.566, 5.796], [13.388, 9.531, 5.493], [11.293, 11.428, 1.926], [4.563, 14.016, 12.945], [0.449, 13.665, 4.404], [7.681, 4.212, 7.925], [10.541, 0.797, 7.637], [14.572, 10.562, 14.033], [9.139, 9.032, 0.411], [10.936, 5.799, 6.506]], "Se": [[3.821, 1.533, 0.689], [6.263, 3.537, 1.599], [10.896, 1.575, 2.439], [13.039, 11.869, 6.084], [0.281, 2.08, 14.626], [6.186, 8.558, 2.405], [4.698, 10.248, 1.701], [8.507, 9.839, 9.892], [0.211, 3.081, 3.405], [13.192, 1.918, 11.695], [5.537, 14.437, 3.071], [8.773, 0.534, 9.303], [0.203, 10.412, 9.095], [13.855, 0.548, 5.65], [1.338, 9.471, 2.451], [6.826, 1.234, 8.157], [11.648, 2.891, 8.266], [5.913, 12.483, 4.314], [7.66, 6.69, 7.878], [10.791, 12.278, 5.485], [8.55, 4.088, 1.594], [7.885, 12.439, 0.198], [1.264, 5.102, 12.073], [12.255, 13.13, 11.448], [11.132, 9.003, 4.876], [13.757, 9.421, 3.066], [5.548, 12.688, 8.189], [6.27, 3.854, 9.897], [9.049, 4.6, 3.818], [9.71, 3.681, 11.459], [3.324, 4.958, 11.002], [9.288, 7.418, 13.337], [6.608, 13.351, 11.825], [8.643, 2.126, 12.99], [5.348, 1.473, 13.59], [12.562, 14.616, 2.555], [4.31, 7.199, 8.063], [14.355, 7.105, 0.245], [13.106, 4.534, 2.787], [2.219, 1.676, 11.337], [5.297, 11.824, 10.589], [10.81, 9.529, 10.28], [4.821, 8.66, 9.764], [7.851, 10.435, 13.58], [4.175, 10.559, 12.909], [0.931, 11.93, 12.28], [7.801, 4.991, 11.333], [12.212, 13.233, 0.659], [4.979, 7.052, 11.677], [11.944, 6.799, 4.551], [7.01, 9.727, 6.216], [0.283, 3.781, 8.931], [1.437, 11.347, 1.049], [2.308, 3.206, 0.009], [14.517, 5.649, 10.271], [5.154, 5.404, 0.732], [1.701, 7.135, 5.484], [1.931, 10.389, 10.84], [4.705, 6.737, 2.62], [2.124, 4.409, 3.056], [7.402, 0.406, 6.023], [9.291, 1.743, 5.776], [12.197, 3.75, 6.141], [12.435, 7.013, 8.029], [12.795, 5.891, 13.625], [2.751, 4.994, 5.233], [10.665, 5.953, 14.591], [5.543, 8.748, 13.288], [12.769, 0.269, 10.049], [4.016, 0.917, 4.43], [10.041, 13.426, 12.075], [0.755, 8.437, 13.335], [1.231, 14.009, 7.987], [3.502, 2.318, 8.124], [2.016, 0.552, 3.285], [2.002, 12.858, 6.101], [9.588, 12.108, 7.486], [5.098, 10.561, 7.406], [1.098, 1.408, 6.969], [11.308, 9.993, 14.684], [6.13, 4.185, 6.093], [4.059, 11.144, 3.787], [11.986, 3.24, 1.173], [3.31, 14.361, 10.854], [11.278, 7.241, 10.074], [10.088, 0.498, 13.729], [8.855, 11.856, 2.22], [8.337, 6.794, 4.143], [1.682, 9.822, 7.401]]}}, "run_times": ["melt and quench on a learned NEP in LAMMPS, and an anneal on PET-MAD-S 1.6, 6 runs (97 to 104 atoms): 634 to 1,070 s each on 4 vCPUs (AMD EPYC, Intel Xeon).", "r²SCAN+rVV10 relaxation in VASP, 6 runs (97 to 104 atoms): 883 to 2,355 s each on 16 vCPUs (AMD EPYC, Intel Xeon).", "r²SCAN response to a field in VASP, 4 runs (97 to 104 atoms): 2,349 to 4,725 s each on 16 vCPUs (AMD EPYC, Intel Xeon).", "r²SCAN+rVV10 force constants in VASP, 4 runs (97 to 104 atoms): 482 to 863 s each on 16 vCPUs (AMD EPYC, Intel Xeon).", "r²SCAN+rVV10 elastic constants in VASP, 6 runs (97 to 104 atoms): 989 to 1,861 s each on 16 vCPUs (AMD EPYC, Intel Xeon).", "HSE06 levels in VASP, 4 runs (97 to 104 atoms): 158 to 245 s each on 16 vCPUs (AMD EPYC).", "r²SCAN optical spectrum in VASP, 4 runs (97 to 104 atoms): 459 to 831 s each on 16 vCPUs (AMD EPYC, Intel Xeon)."]}